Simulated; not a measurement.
{"formula": "SnSi(PO4)2", "space_group": "C2/m", "property": "elastic stiffness", "method": {"name": "r²SCAN, from the stresses under strains of about 1% with the atoms relaxed, at 0 K", "program": "dft", "known_error": "In our tests of r²SCAN on semiconductors and insulators without moments, the bulk modulus was typically 6% from the measured one (167 crystals), and the shear modulus 4%, mostly too high (57)."}, "notes": ["The constants are the independent ones, in Voigt's notation, with x along a and y in the plane of a and b.", "The first three moduli are a polycrystal's, as Hill's means of Reuss's and Voigt's bounds, and they give the sound speeds and the Debye temperature. The hydrostatic bulk modulus is a single crystal's, in the limit of zero pressure. The minimum conductivity is Cahill's estimate of what vibrations alone would carry in the same solid fully disordered, at high temperature, and isn't the crystal's.", "An elastically stable crystal can still have unstable vibrations.", "The values leave out spin–orbit coupling.", "The remaining notes are on the crystal's structure and ground state.", "The gap in r²SCAN is typically 20 to 30% too narrow, by our tests."], "structure": {"cell": {"a": 7.768, "b": 4.988, "c": 7.259, "beta": 93.33}, "sites": [["Sn", "2a", 0, 0, 0], ["Si", "2c", 0, 0, 0.5], ["P", "4i", 0.3625, 0, 0.7018], ["O", "4i", 0.2191, 0, 0.5504], ["O", "4i", 0.3076, 0, 0.8981], ["O", "8j", 0.0237, 0.2477, 0.3245]], "relaxed_in": "r²SCAN", "starting_structure": "a calculated one from the Alexandria database"}, "values": {"bulk_modulus_GPa": 96.6, "shear_modulus_GPa": 60.2, "young_modulus_GPa": 150, "poisson_ratio": 0.24, "elastically_stable": true, "elastic_constants_GPa": {"C11": 159, "C12": 89.4, "C13": 38.7, "C22": 326, "C23": 57.2, "C33": 142, "C44": 54.9, "C55": 45.9, "C66": 75.9, "C15": -23.9, "C25": -21.7, "C35": -19.3, "C46": -16.6}, "density_g_per_cm3": 3.98, "hydrostatic_bulk_modulus_GPa": 82.4, "bulk_modulus_bounds_GPa": [82.4, 111], "shear_modulus_bounds_GPa": [55.7, 64.7], "universal_anisotropy_index": 1.2, "bulk_over_shear_modulus": 1.6, "young_moduli_along_x_y_z_GPa": [125, 265, 124], "linear_compressibilities_along_x_y_z_per_TPa": [5.13, 0.98, 6.02], "longitudinal_sound_speed_km_per_s": 6.66, "transverse_sound_speed_km_per_s": 3.89, "mean_sound_speed_km_per_s": 4.31, "debye_temperature_K": 566, "minimum_lattice_thermal_conductivity_W_per_m_K": 1.6}, "ground_state": {"method": "r²SCAN", "program": "dft", "energy_above_hull_meV_per_atom": 48, "magnetic_order": "none"}, "run_times": {"this_property": ["r²SCAN relaxation in a fixed cell for the elastic constants, 9 runs (12 atoms, 128 k-points): from 5 s (5 steps) to 23 s (6 steps) on 16 vCPUs, summing to 97 s."]}}